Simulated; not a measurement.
{"formula": "Co2Pt", "space_group": "C2/m", "property": "Bader charges", "method": {"name": "r²SCAN, with Bader's analysis of the density", "program": "our DFT code", "known_error": "In our tests on over 100 crystals, our DFT code's and VASP's mean charges of an element differed by 0.01 e in the median, and by about 0.3 e at most, in perchlorates, where our DFT code's match a calculation with all the electrons."}, "notes": ["Sites are numbered by element in the order of the structure's list, and are given only where an element's atoms differ by 0.05 e or more.", "A Bader charge is not an oxidation state: in a salt it's usually smaller, and in an alloy it also counts how the atoms share the space.", "Our own script averages the atoms' charges, and gives any maximum of the density on a bond between two like atoms of a non-metal or metalloid to those atoms.", "Electrons between the atoms, as in an electride, count as an atom's unless the density has a maximum there.", "The values leave out spin–orbit coupling.", "The remaining notes are on the crystal's structure and ground state.", "r²SCAN puts the magnetic metals Cr, Fe and Co too low in energy beside many of their compounds, so one that has been made can seem unstable, most of all where that element is among its competing phases.", "r²SCAN can give a metal moments that are too large, or that the real one lacks, and can choose the wrong order."], "structure": {"cell": {"a": 9.194, "b": 2.741, "c": 6.276, "beta": 108.66}, "sites": [["Co", "4i", 0.0319, 0, 0.2479], ["Co", "4i", 0.3533, 0, 0.971], ["Pt", "4i", 0.3318, 0, 0.3777]], "relaxed_in": "r²SCAN", "starting_structure": "a calculated one from the Alexandria database"}, "values": {"mean_charges_e": {"Co": 0.28, "Pt": -0.56}, "charges_of_unlike_sites_e": {"Co1": 0.36, "Co2": 0.2}, "mean_basin_volumes_Å3": {"Co": 10.3, "Pt": 16.8}}, "ground_state": {"method": "r²SCAN", "program": "our DFT code", "energy_above_hull_meV_per_atom": 40, "magnetic_order": "ferromagnetic"}, "run_times": {"this_property": ["Our DFT code, r²SCAN single point with Bader charges (6 atoms, 1,296 k-points, spin-polarised): 46 s on 16 vCPUs (AMD EPYC)."]}}